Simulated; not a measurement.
{"formula": "Zr2FePtSb2", "space_group": "I-42d", "property": "infrared spectrum", "method": {"name": "r²SCAN, from the harmonic vibrations at Γ and the Born charges", "program": "dft", "known_error": "In our tests of r²SCAN on 200 measured infrared and Raman lines of 41 crystals, half of the frequencies were within 1.6% and nine in ten within 7%, soft ones worst, but no intensity was compared with a measurement."}, "notes": ["By symmetry, the optical modes are 2A1 + 4B1, seen in Raman spectra alone; 5B2 + 9E, seen in both Raman and infrared spectra; and 4A2, seen in neither.", "Only a few kinds of bond are examined in naming a mode's motion, so it may also stretch others.", "The lines are at their harmonic, transverse frequencies. Stability away from Γ wasn't calculated. Intensities are areas, averaged over directions and for a mole of the formula as it's written. A relative one has the largest as 100, and is null where symmetry forbids the line. Brackets give the direction of the field that is absorbed. Only the main shares of the kinetic energy are given.", "The values leave out spin–orbit coupling.", "The remaining notes are on the crystal's structure and ground state.", "The gap in r²SCAN is typically 20 to 30% too narrow, by our tests."], "structure": {"cell": {"a": 6.256, "c": 12.384}, "sites": [["Zr", "8d", 0.2398, 0.25, 0.125], ["Fe", "4a", 0, 0, 0], ["Pt", "4b", 0, 0, 0.5], ["Sb", "8d", 0.7682, 0.25, 0.125]], "relaxed_in": "r²SCAN", "starting_structure": "a calculated one from the Open Quantum Materials Database"}, "values": {"infrared_active_lines": 14, "strongest_line_cm-1": 247, "its_intensity_km_per_mol": 1640, "total_intensity_km_per_mol": 3423, "highest_polar_longitudinal_frequency_cm-1": 289, "lines": [{"frequency_cm-1": 98, "symmetry": "A2", "relative_intensity": null, "raman_active": false, "kinetic_energy": "Sb 59%, Zr 41%"}, {"frequency_cm-1": 109, "symmetry": "A1", "relative_intensity": null, "raman_active": true, "kinetic_energy": "Sb 65%, Zr 35%"}, {"frequency_cm-1": 110, "symmetry": "E (⊥ c)", "relative_intensity": 0, "raman_active": true, "kinetic_energy": "Pt 63%, Sb 29%"}, {"frequency_cm-1": 112, "symmetry": "B2 (∥ c)", "relative_intensity": 2, "raman_active": true, "kinetic_energy": "Sb 62%, Zr 35%"}, {"frequency_cm-1": 115, "symmetry": "A2", "relative_intensity": null, "raman_active": false, "kinetic_energy": "Sb 68%, Zr 32%", "motion": "stretches Pt–Sb"}, {"frequency_cm-1": 116, "symmetry": "B1", "relative_intensity": null, "raman_active": true, "kinetic_energy": "Pt 63%, Sb 30%"}, {"frequency_cm-1": 118, "symmetry": "E (⊥ c)", "relative_intensity": 0, "raman_active": true, "kinetic_energy": "Sb 42%, Zr 31%, Pt 27%"}, {"frequency_cm-1": 120, "symmetry": "B1", "relative_intensity": null, "raman_active": true, "kinetic_energy": "Zr 37%, Sb 33%, Pt 30%", "motion": "stretches Pt–Sb"}, {"frequency_cm-1": 127, "symmetry": "B2 (∥ c)", "relative_intensity": 2, "raman_active": true, "kinetic_energy": "Pt 61%, Zr 16%, Sb 15%", "motion": "stretches Pt–Sb"}, {"frequency_cm-1": 137, "symmetry": "E (⊥ c)", "relative_intensity": 5, "raman_active": true, "kinetic_energy": "Pt 51%, Sb 39%"}, {"frequency_cm-1": 165, "symmetry": "E (⊥ c)", "relative_intensity": 7, "raman_active": true, "kinetic_energy": "Sb 68%, Pt 17%", "motion": "stretches Pt–Sb"}, {"frequency_cm-1": 178, "symmetry": "E (⊥ c)", "relative_intensity": 9, "raman_active": true, "kinetic_energy": "Zr 65%, Sb 21%"}, {"frequency_cm-1": 194, "symmetry": "B2 (∥ c)", "relative_intensity": 1, "raman_active": true, "kinetic_energy": "Sb 51%, Zr 42%"}, {"frequency_cm-1": 197, "symmetry": "E (⊥ c)", "relative_intensity": 5, "raman_active": true, "kinetic_energy": "Zr 47%, Sb 33%, Fe 18%"}, {"frequency_cm-1": 213, "symmetry": "B2 (∥ c)", "relative_intensity": 31, "raman_active": true, "kinetic_energy": "Fe 43%, Sb 29%, Zr 27%", "motion": "stretches Fe–Sb"}, {"frequency_cm-1": 220, "symmetry": "A2", "relative_intensity": null, "raman_active": false, "kinetic_energy": "Zr 59%, Sb 41%"}, {"frequency_cm-1": 221, "symmetry": "E (⊥ c)", "relative_intensity": 8, "raman_active": true, "kinetic_energy": "Fe 41%, Zr 41%"}, {"frequency_cm-1": 224, "symmetry": "B1", "relative_intensity": null, "raman_active": true, "kinetic_energy": "Zr 56%, Sb 32%"}, {"frequency_cm-1": 226, "symmetry": "B2 (∥ c)", "relative_intensity": 34, "raman_active": true, "kinetic_energy": "Zr 54%, Fe 31%"}, {"frequency_cm-1": 228, "symmetry": "E (⊥ c)", "relative_intensity": 4, "raman_active": true, "kinetic_energy": "Zr 45%, Fe 34%, Sb 18%", "motion": "stretches Fe–Sb"}, {"frequency_cm-1": 242, "symmetry": "A1", "relative_intensity": null, "raman_active": true, "kinetic_energy": "Zr 65%, Sb 35%"}, {"frequency_cm-1": 243, "symmetry": "A2", "relative_intensity": null, "raman_active": false, "kinetic_energy": "Zr 67%, Sb 33%"}, {"frequency_cm-1": 247, "symmetry": "E (⊥ c)", "relative_intensity": 100, "raman_active": true, "kinetic_energy": "Fe 80%, Zr 17%", "motion": "stretches Fe–Sb"}, {"frequency_cm-1": 249, "symmetry": "B1", "relative_intensity": null, "raman_active": true, "kinetic_energy": "Fe 91%", "motion": "stretches Fe–Sb"}]}, "ground_state": {"method": "r²SCAN", "program": "dft", "energy_above_hull_meV_per_atom": 0, "magnetic_order": "none"}, "notes_on_the_results": {"notes": ["The Born charges, as means over directions and each element's atoms, are 3.04 for Zr, −6.73 for Fe, −3.60 for Pt and 2.13 for Sb. A line's dipole needn't follow from the mean Born charges, since their principal values run from 2.23 to 3.91 for Zr."]}, "run_times": {"this_property": ["r²SCAN DFPT Γ-point phonons, permittivity and Born charges with their ground state (12 atoms, 5×5×5 k-mesh, further k-points of its own for the field's response): 67 s on 16 vCPUs (AMD EPYC)."]}}